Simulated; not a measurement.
{"subject": "Diffusion of one W adatom on Ir(111) with a quarter monolayer of N", "series": ["Adatoms on Ir(111) with a quarter monolayer of N, in which the adatom changes", "W adatoms on Ir(111), with a quarter monolayer of an adsorbate, in which the adsorbate changes"], "substrate": "The cell has Ir₆₄N₄ and one adatom, in 10.84 × 10.84 Å at 60°, and is 23.4 Å high. It was cut from the fcc crystal (a = 3.834 Å in r²SCAN+rVV10), with close-packed rows along x, and its lowest 32 atoms are held. The added element's arrangement is a chosen model, p(2×2) and begun in the fcc hollows, and wasn't compared with others, such as mixed, clustered or misfitted ones. The clean slab was relaxed in each semilocal method, also from one random shake, which found nothing lower by over 0.02 eV. The lowest site's slab was also relaxed without its adatom. It ended under that clean slab, by 0.30 eV in r²SCAN+rVV10 (with atoms moved by up to 1.6 Å), 0.35 eV in PBEsol (with atoms moved by up to 1.6 Å) and 0.32 eV in RPBE (with atoms moved by up to 1.6 Å). So there adsorption energies count from that reconstructed layer, which this cell's size may select, and whose arrangement the site may or may not share. The clean surface's other values, the changes from it and the names of places are of the first structure. No other reconstruction was tried, whatever the real face does.", "method": {"r²SCAN+rVV10": "Plane-wave PAW in the DFT code, with a cutoff of 570 eV (the middle of a smooth one), 3 × 3 k-points centred on Γ, Gaussian smearing of 0.15 eV extrapolated to zero, and a dipole correction. Sites and saddles were run without spin, unless a test of each found a lower magnetic state. Each site and saddle is converged to 0.03 eV/Å on DFT's own forces, and each saddle's DFT curvature along its path is negative or nearly zero, unless a doubt says otherwise. Forces had an SCF tolerance of 1e-6 eV an atom, which is looser than the default. Each energy had the default, and the program's search for lower electronic states.", "PBEsol": "Converged in the same way at its own lattice constant (-0.1%), with a cutoff of 510 eV. Its points began at r²SCAN+rVV10's, and it had no search of its own for other sites or paths.", "RPBE": "Converged in the same way at its own lattice constant (+1.4%), with a cutoff of 510 eV. Its points began at r²SCAN+rVV10's, and it had no search of its own for other sites or paths.", "search": "The learned potential PET-MAD-S v1.6.0, corrected to this case's 242 r²SCAN+rVV10 points, proposed the structures. From 10 unlike places it found 36 sites and traced 204 paths between sites. Exchange with the surface's atoms isn't covered. Every energy here is DFT's, but which sites a saddle joins, and the stability of each point in other directions, rest on that corrected potential.", "left_out": "The energies have no zero-point or thermal part, and no spin–orbit coupling. The cell is neutral, and the surface has no defects but those named."}, "known_errors": ["No measurement on a strained, capped, alloyed or partly covered metal was compared. Against 87 measured barriers on flat faces, mostly of metals, r²SCAN+rVV10's median error is 26% (0.08 eV), more often too high than too low, which misses our mark of 20%. Between cases that share an adatom or a substrate and differ by over 0.1 eV, it has the right order in 169 of 186 pairs, with a mean error of 47% of the mean difference. The measurements have errors too, and those of different laboratories sometimes differ severalfold. On the 67 that all three have, the median errors are 25% in r²SCAN+rVV10, 26% in PBEsol and 19% in RPBE.", "Against 26 measured adsorption energies of metal atoms, nearly all on metals, r²SCAN+rVV10's median error is 26% (0.53 eV; always guessing the measured median gives 15%), and it binds too strongly in 21. That misses our mark of 10%.", "A harder search from other starts, begun on another potential, was made for 24 random cases of this sort. It changed none of 31 barriers by over 0.03 eV, and 2 more had a value in only one of the searches. Rearranged structures are only met by chance, and it met one over 0.1 eV below the usual search's lowest in 1 of those cases. In one its lowest site was 1.6 eV (20%) higher.", "In 15 random cases on flat metals, two more layers with a finer k-mesh and more vacuum changed barriers by a mean of 0.01 eV (2% of their mean size) and at most 0.03 eV, and adsorption energies by a mean of 0.04 eV (1% or less of their mean size) and at most 0.14 eV. In 1 case the larger cell gave no barrier. In one more the two cells' lowest sites were unlike structures, 2.8 eV apart.", "In 11 random cases on flat metals, a wider cell changed barriers by a mean of 0.01 eV (3% of their mean size) and at most 0.07 eV, and adsorption energies by a mean of 0.04 eV (1% of their mean size) and at most 0.11 eV. In one more the two cells' lowest sites were unlike structures, 1.1 eV apart."], "meanings": "An adsorption energy is from the clean slab and the free atom, and is negative where the atom binds. A barrier for hopping is the highest saddle on the lowest route that was found from the adatom's lowest site to a copy of it, less that site's energy. A structure counts as rearranged, and not as a site, if an atom of the slab has left its place, or if the adatom lies over 2 Å below where it would touch the slab from above (by covalent radii). The capping N isn't counted in that height, so a site may lie between the caps or under them. At a site the N may have moved to the next hollow, but not off the slab.", "doubts": ["Some of these results are doubtful; see the notes after them."], "energies_eV": {"barrier for hopping, in the easiest direction": {"r²SCAN+rVV10": 0.866, "PBEsol": 0.905, "RPBE": 0.763}, "adsorption energy": {"r²SCAN+rVV10": -7.081, "PBEsol": -7.797, "RPBE": -6.477}}, "agreement_between_methods": ["The barrier for hopping spans 0.142 eV among these 3 methods, or 17% of their mean size.", "The adsorption energy spans 1.320 eV among these 3 methods, or 19% of their mean size.", "They agree on the sign of each energy that more than one of them gives."], "rates_per_second": {"about": "At 25, 100, 250 and 400 °C, for crossing one copy of that saddle from the site that its barrier counts from, by transition-state theory with no tunnelling or recrossing. The prefactors haven't been checked against measurements, and an error of 0.1 eV in a barrier changes a rate 49-fold at 25 °C and 5.6-fold at 400 °C.", "hopping, in the easiest direction": {"prefactor": "6.2e12, 7.8e12, 1.1e13, 1.4e13 (assumed to be kT/h, so these rates may be tenfold off or more)", "r²SCAN+rVV10": "1.4e-2, 1.6e1, 5.0e4, 4.6e6", "PBEsol": "3.1e-3, 4.7e0, 2.1e4, 2.4e6", "RPBE": "7.9e-1, 3.9e2, 4.9e5, 2.7e7", "fastest_over_slowest": "2.5e2, 83, 23, 12"}}, "routes_in_r²SCAN+rVV10": {"barrier for hopping, in the easiest direction": "Routes of this height span the whole plane. On the corrected potential one of them has 13 moves, of 0.0, 1.2, 0.0, 0.3, 0.0, 1.4, 0.0, 1.0, 0.0, 1.4, 0.0, 0.3 and 0.0 Å, and advances by (2.7, -4.7) Å. A move of under 0.3 Å is the surface's own rearrangement, such as a dimer's flip. At its highest saddle it is mostly the surface's atoms that move."}, "sites_and_saddles_in_r²SCAN+rVV10": {"lowest site": {"nearest_neighbours_A": "1 N at 1.76, 1 N at 2.06, 1 Ir at 2.40, 1 Ir at 2.55", "height_over_the_clean_slab's_outermost_atom_A": 0.88, "most_displaced_atom_of_the_slab": "N, by 1.70 Å, with its neighbours 1 W at 1.76 Å", "adatom's_Bader_charge_e": 1.56, "adatom's_Hirshfeld_moment_muB": 0.0, "change_in_the_work_function_eV": -0.9, "atoms_around_the_adatom_A": "W 0.00 0.00 0.00; N 1.62 0.68 -0.02; N -0.49 -1.90 -0.63; Ir -0.57 1.25 -1.97; Ir 0.92 -1.26 -2.02; Ir -1.88 -1.17 -1.92; Ir 2.19 1.11 -1.90; Ir -3.20 1.14 -2.04; Ir -0.51 -3.50 -1.94; Ir 0.85 3.53 -2.05"}, "saddle of the hop": {"energy_over_the_lowest_site_eV": 0.866, "nearest_neighbours_A": "1 N at 1.80, 1 Ir at 2.33, 1 Ir at 2.52, 1 Ir at 2.64", "height_over_the_clean_slab's_outermost_atom_A": 0.76, "most_displaced_atom_of_the_slab": "N, by 1.87 Å, with its neighbours 1 W at 1.80 Å", "adatom's_Bader_charge_e": 1.26, "adatom's_Hirshfeld_moment_muB": 0.0, "change_in_the_work_function_eV": -0.86, "adatom's_rough_share_of_the_motion_along_the_path": 0.05, "atoms_around_the_adatom_A": "W 0.00 0.00 0.00; N 1.78 -0.20 -0.04; Ir 0.03 1.39 -1.87; Ir -1.30 -1.16 -1.83; Ir 1.51 -1.16 -1.83; Ir -2.64 1.30 -1.91; Ir 2.72 1.22 -1.87; Ir 0.12 -3.46 -1.92"}, "other site 1": {"energy_over_the_lowest_site_eV": 0.026, "nearest_neighbours_A": "1 N at 1.76, 1 N at 2.05, 1 Ir at 2.40, 1 Ir at 2.56", "height_over_the_clean_slab's_outermost_atom_A": 0.89, "most_displaced_atom_of_the_slab": "N, by 1.70 Å, with its neighbours 1 W at 1.76 Å", "adatom's_Bader_charge_e": 1.55, "adatom's_Hirshfeld_moment_muB": 0.0, "change_in_the_work_function_eV": -0.9, "atoms_around_the_adatom_A": "W 0.00 0.00 0.00; N 0.22 -1.75 -0.03; N 1.38 1.37 -0.65; Ir -1.35 -0.13 -1.98; Ir 1.55 -0.17 -2.03; Ir 0.07 2.23 -1.93; Ir 0.14 -2.46 -1.91; Ir -2.59 2.20 -2.05; Ir 2.78 2.18 -1.95; Ir -2.59 -2.53 -2.07"}, "other site 2": {"energy_over_the_lowest_site_eV": 0.082, "nearest_neighbours_A": "1 N at 1.73, 2 Ir at 2.41", "height_over_the_clean_slab's_outermost_atom_A": 0.86, "most_displaced_atom_of_the_slab": "N, by 1.56 Å, with its neighbours 3 Ir at 1.95 Å", "adatom's_Bader_charge_e": 1.33, "adatom's_Hirshfeld_moment_muB": 0.0, "change_in_the_work_function_eV": -0.93, "atoms_around_the_adatom_A": "W 0.00 0.00 0.00; N 0.00 1.73 0.05; Ir -1.44 -0.21 -1.92; Ir 1.44 -0.21 -1.92; Ir 0.00 2.14 -1.94; Ir 0.00 -2.59 -1.99; Ir -2.74 2.11 -1.96; Ir 2.74 2.11 -1.96"}, "other site 3": {"energy_over_the_lowest_site_eV": 0.084, "nearest_neighbours_A": "1 N at 1.73, 2 Ir at 2.41", "height_over_the_clean_slab's_outermost_atom_A": 0.86, "most_displaced_atom_of_the_slab": "N, by 1.56 Å, with its neighbours 1 Ir at 1.94, 2 Ir at 1.95 Å", "adatom's_Bader_charge_e": 1.34, "adatom's_Hirshfeld_moment_muB": 0.0, "change_in_the_work_function_eV": -0.94, "atoms_around_the_adatom_A": "W 0.00 0.00 0.00; N 0.03 1.73 0.06; Ir 1.44 -0.23 -1.93; Ir -1.44 -0.18 -1.93; Ir 0.04 2.15 -1.93; Ir 0.04 -2.58 -1.91; N -1.36 -3.38 -0.81; Ir -2.74 2.09 -1.95; Ir 2.75 2.15 -2.03"}}, "clean_surface": {"work_function_eV": {"r²SCAN+rVV10": 5.8, "PBEsol": 5.78, "RPBE": 5.55}, "top_layer's_d_band_centre_from_the_Fermi_level_eV": {"r²SCAN+rVV10": {"Ir": -2.42}}}, "free_atom": {"moment_muB": {"r²SCAN+rVV10": 6.0, "PBEsol": 6.0, "RPBE": 6.0}, "note": "Each is that method's lowest state, while the real atom has 4 unpaired electrons (by ASE's table)."}, "notes_on_the_results": {"doubts": ["The search in r²SCAN+rVV10 ended with a site or path that DFT hadn't converged and that might change a barrier.", "The search in r²SCAN+rVV10 stopped at its limit of paths or time, with rival routes untraced, so a barrier may be too high, and the direction that is called the easiest is only the easiest that was found.", "r²SCAN+rVV10 converged on a lower saddle than the one given, which the search's last paths don't include, so it may have missed a lower route."]}, "run_times": ["r²SCAN+rVV10 relaxation of a bulk metal in the DFT code (1 atoms): 12 s on 8 vCPUs (AMD EPYC).", "r²SCAN+rVV10 relaxation of a clean slab (68 atoms): 1,289 s on 16 vCPUs (AMD EPYC).", "search for sites and paths on the learned potential PET-MAD-S v1.6.0 (69 atoms): 5,306 s on 8 vCPUs (AMD EPYC).", "r²SCAN+rVV10 single points that steer the search in the DFT code, 16 runs (69 atoms): 55 to 609 s each on 16 vCPUs (AMD EPYC, AMD EPYC 9755, Intel Xeon, Intel Xeon 6975P-C).", "search for sites and paths on the learned potential PET-MAD-S v1.6.0, corrected to the DFT points so far, 14 runs (69 atoms): 4,616 to 19,531 s each on 16 vCPUs (AMD EPYC, Intel Xeon).", "r²SCAN+rVV10 points that settle a minimum, and its search for lower states, in the DFT code, 2 runs (69 atoms): 1,185 to 1,246 s each on 16 vCPUs (AMD EPYC, Intel Xeon).", "r²SCAN+rVV10 points that settle a saddle, and its search for lower states, in the DFT code, 5 runs (69 atoms): 1,037 to 2,466 s each on 16 vCPUs (AMD EPYC, Intel Xeon).", "r²SCAN+rVV10 single points that steer the search in the DFT code, 21 runs (69 atoms): 13 to 29 s each on one H100.", "r²SCAN+rVV10 points that settle a minimum, and its search for lower states, in the DFT code, 7 runs (69 atoms): 53 to 94 s each on one H100.", "r²SCAN+rVV10 points that settle a saddle, and its search for lower states, in the DFT code, 15 runs (69 atoms): 63 to 93 s each on one H100.", "r²SCAN+rVV10 single point of a clean slab, with the search for lower states, in the DFT code (68 atoms): 1,452 s on 16 vCPUs (AMD EPYC).", "r²SCAN+rVV10 states of a free atom in the DFT code (1 atoms): 43 s on 8 vCPUs (AMD EPYC).", "PBEsol relaxation of a bulk metal in the DFT code (1 atoms): 8 s on 8 vCPUs (AMD EPYC).", "PBEsol relaxation of a clean slab, 2 runs (68 atoms): 61 to 479 s each on 16 vCPUs (Intel Xeon).", "PBEsol single point of a clean slab, with the search for lower states, in the DFT code (68 atoms): 779 s on 16 vCPUs (Intel Xeon).", "PBEsol states of a free atom in the DFT code (1 atoms): 14 s on 8 vCPUs (AMD EPYC).", "PBEsol points that settle a minimum, and its search for lower states, in the DFT code, 3 runs (69 atoms): 35 to 38 s each on one H100.", "PBEsol points that settle a saddle, and its search for lower states, in the DFT code, 4 runs (69 atoms): 36 to 41 s each on one H100.", "RPBE relaxation of a bulk metal in the DFT code (1 atoms): 9 s on 8 vCPUs (AMD EPYC).", "RPBE relaxation of a clean slab, 2 runs (68 atoms): 99 to 802 s each on 16 vCPUs (AMD EPYC, Intel Xeon).", "RPBE single point of a clean slab, with the search for lower states, in the DFT code (68 atoms): 620 s on 16 vCPUs (Intel Xeon).", "RPBE states of a free atom in the DFT code (1 atoms): 16 s on 8 vCPUs (AMD EPYC).", "RPBE points that settle a minimum, and its search for lower states, in the DFT code, 3 runs (69 atoms): 34 to 37 s each on one H100.", "RPBE points that settle a saddle, and its search for lower states, in the DFT code, 4 runs (69 atoms): 35 to 37 s each on one H100.", "r²SCAN+rVV10 relaxation of a clean slab (68 atoms): 22 s on one H100.", "r²SCAN+rVV10 single point of a clean slab, with the search for lower states, in the DFT code (68 atoms): 44 s on one H100.", "PBEsol relaxation of a clean slab (68 atoms): 17 s on one H100.", "PBEsol single point of a clean slab, with the search for lower states, in the DFT code (68 atoms): 35 s on one H100.", "RPBE relaxation of a clean slab (68 atoms): 15 s on one H100.", "RPBE single point of a clean slab, with the search for lower states, in the DFT code (68 atoms): 25 s on one H100."]}